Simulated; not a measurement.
{"material": "amorphous Nb₀.₈Hf₀.₂O₂.₄ on InAs", "family": "amorphous insulators on silicon, germanium and other cubic channels", "design": {"channel": "InAs", "host": "Nb", "guest": "Hf", "share": 0.2, "nitrogen": 0}, "what": "band alignment of amorphous Nb₀.₈Hf₀.₂O₂.₄ and InAs(001), as the mean of 10 stacks", "method": "A stack is periodic, with two abrupt interfaces on InAs(001), and has no native oxide, interlayer, hydrogen or fixed charge. Both of the channel's faces end in In. The insulator has just enough extra anions to take the electrons of the faces' cut bonds. The insulator was melted and quenched between the faces by the learned potential PET-MAD, with every mass set to 25 u, under restraints that keep the channel whole, its back bonds free of anions, the anions apart and the film unpolarised. Then r²SCAN relaxed it for up to about eight steps at one k-point, with the channel's inner planes held, and lined up the two sides by the potentials at their atoms. The insulator's edges are medians over 6 cells of the glass alone, which PET-MAD quenched and r²SCAN relaxed. They are from PBE0 with 1/ε∞ of exact exchange, in one snapshot of PET-MAD's zero-point and 300 K vibrations. The channel's edges are HSE06's at r²SCAN's lattice, with the valence edge raised as spin–orbit coupling raises r²SCAN's. The code is our DFT code, but for the channel's lattice and spin–orbit shift and the glass's ε∞, which are VASP's. The optical permittivity is from r²SCAN in VASP.", "check_against_measurements": {"summary": "This method failed its check, against internal photoemission from one group on 12 channels and photoemission from seven groups on silicon. Between channels, a change in the insulator's conduction edge over the channel's valence edge was 0.68 eV off (root mean square), where 0.5 was allowed and predicting no change gives 0.70. A change of insulator was 0.69 eV off for electrons, against 0.64, and 0.87 for holes, against 0.92. Without silica, both were about twice as far off as predicting no change. Against internal photoemission, the conduction edges of insulators other than silica lay 0.5 eV too low on silicon, on average, and 0.5 eV too high on germanium. Barriers for holes were 0.7 eV too high on average, and Al₂O₃'s and HfO₂'s on silicon 0.9 to 2.3 eV too high. Nine of the alloy channels weren't compared, SiGe among them. The channel's gap, which the barrier for electrons subtracts, is unchecked, as are the density, the permittivity and the bonds.", "properties": {}}, "caveats": ["The potential feels no long-range field, and it sets where the ions near the interface end up, and so the interface's dipole. Melting eight pairs again in r²SCAN moved their mean barriers by up to 0.7 eV, and the standard errors leave that out.", "A stack has a gap if r²SCAN gives it over 0.3 eV at its one k-point. The others are averaged in, and the mean is unsound if they are the majority.", "By our own rule, a cell is partly crystallised if its cations' strongest Bragg peak is over half a perfect crystal's. Glassy ones have 0.15 to 0.4 of it, and some lie between.", "The hybrid's gaps of these glasses can miss those of real films by about 2 eV either way. Silica's is 9.9 eV against a measured 8.9 (Afanas'ev and Stesmans, 2000)."], "percent_of_stacks_with_a_gap": 100.0, "channel_gap_ev": 0.236, "values": {"electron_barrier_ev": 2.033, "hole_barrier_ev": 2.87, "insulator_gap_ev": 5.139}, "standard_errors_of_sampling": {"electron_barrier_ev": 0.13, "hole_barrier_ev": 0.141, "insulator_gap_ev": 0.23}, "standard_deviation_between_stacks_ev": 0.221, "with_the_glass_edges_from": {"r2scan": {"electron_barrier_ev": 1.453, "hole_barrier_ev": 1.792}, "hse06": {"electron_barrier_ev": 1.779, "hole_barrier_ev": 2.494}, "dielectric_dependent_pbe0_at_rest": {"electron_barrier_ev": 2.202, "hole_barrier_ev": 3.105}}, "partly_crystallised_but_counted_with_the_rest": {"stacks": "0 of 10", "cells_of_the_glass": "0 of 6"}, "definitions": "The barrier for holes is the channel's valence edge less the insulator's, and that for electrons is the insulator's conduction edge less the channel's. By our own rule, the glass's valence edge passes over one filled level for every 20 anions, which in oxides usually puts it 0.2 to 0.7 eV under the highest, and with nitrogen can put it further. Its conduction edge passes over up to as many empty levels that are spread over fewer than ten atoms.", "run_times": ["r²SCAN and HSE06 on the channel's crystal in our DFT code (8 atoms): 52 s on 16 vCPUs (AMD EPYC).", "melt, quench and vibrations of the glass with PET-MAD, 6 runs (102 atoms): 2,470 to 2,648 s each on 4 vCPUs (AMD EPYC).", "r²SCAN relaxation of the glass in our DFT code, 6 runs (102 atoms): 309 to 752 s each on 16 vCPUs (AMD EPYC, Intel Xeon).", "levels of the glass in our DFT code, once with HSE06 and twice with dielectric-dependent PBE0, 6 runs (102 atoms): 361 to 757 s each on 16 vCPUs (AMD EPYC, Intel Xeon).", "melt and quench of the insulator on the channel with PET-MAD, 10 runs (253 atoms): 1,070 to 1,550 s each on 16 vCPUs (AMD EPYC).", "r²SCAN relaxation of the stack in our DFT code, 10 runs (253 atoms): 475 to 1,030 s each on 16 vCPUs (AMD EPYC, Intel Xeon)."]}